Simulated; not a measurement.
{"formula": "Na5Ca2Al(PO4)4", "space_group": "Cc", "property": "Bader charges", "method": {"name": "r²SCAN, with Bader's analysis of the density", "program": "our DFT code", "known_error": "In our tests on over 100 crystals, our DFT code's and VASP's mean charges of an element differed by 0.01 e in the median, and by about 0.3 e at most, in perchlorates, where our DFT code's match a calculation with all the electrons."}, "notes": ["Sites are numbered by element in the order of the structure's list, and are given only where an element's atoms differ by 0.05 e or more.", "A Bader charge is not an oxidation state: in a salt it's usually smaller, and in an alloy it also counts how the atoms share the space.", "Our own script averages the atoms' charges, and gives any maximum of the density on a bond between two like atoms of a non-metal or metalloid to those atoms.", "The remaining notes are on the crystal's structure and ground state.", "The gap in r²SCAN is typically 20 to 30% too narrow, by our tests."], "values": {"mean_charges_e": {"Na": 0.9, "Ca": 1.66, "Al": 2.58, "P": 3.87, "O": -1.62}, "charges_of_unlike_sites_e": {"O1": -1.6, "O2": -1.61, "O3": -1.6, "O4": -1.61, "O5": -1.66, "O6": -1.6, "O7": -1.66, "O8": -1.6, "O9": -1.6, "O10": -1.6, "O11": -1.6, "O12": -1.6, "O13": -1.6, "O14": -1.66, "O15": -1.6, "O16": -1.65}, "mean_basin_volumes_Å3": {"Na": 8.7, "Ca": 12.0, "Al": 3.5, "P": 2.8, "O": 16.7}}, "structure": {"cell": {"a": 11.008, "b": 13.909, "c": 10.47, "beta": 119.09}, "sites": [["Na", "4a", 0, 0.0066, 0], ["Na", "4a", 0.0186, 0.4842, 0.512], ["Na", "4a", 0.2149, 0.1781, 0.8572], ["Na", "4a", 0.3307, 0.3694, 0.6885], ["Na", "4a", 0.3339, 0.1284, 0.6459], ["Ca", "4a", 0.3322, 0.3903, 0.1585], ["Ca", "4a", 0.3708, 0.1071, 0.2051], ["Al", "4a", 0.112, 0.2405, 0.2961], ["P", "4a", 0.0201, 0.2442, 0.5265], ["P", "4a", 0.0575, 0.2521, 0.999], ["P", "4a", 0.1799, 0.0294, 0.3479], ["P", "4a", 0.1792, 0.4557, 0.3389], ["O", "4a", 0.024, 0.0204, 0.244], ["O", "4a", 0.0234, 0.4761, 0.2424], ["O", "4a", 0.0303, 0.357, 0.9499], ["O", "4a", 0.1766, 0.2423, 0.6303], ["O", "4a", 0.2062, 0.3455, 0.3287], ["O", "4a", 0.2166, 0.236, 0.0893], ["O", "4a", 0.22, 0.1402, 0.3675], ["O", "4a", 0.2199, 0.0109, 0.9993], ["O", "4a", 0.2281, 0.4789, 0.4985], ["O", "4a", 0.2699, 0.0165, 0.7896], ["O", "4a", 0.2674, 0.4951, 0.7821], ["O", "4a", 0.4491, 0.3476, 0.0353], ["O", "4a", 0.4516, 0.166, 0.0485], ["O", "4a", 0.4935, 0.25, 0.8624], ["O", "4a", 0.4966, 0.3172, 0.3704], ["O", "4a", 0.4973, 0.2693, 0.6059]], "relaxed_in": "r²SCAN", "starting_structure": "a measured one from the Crystallography Open Database"}, "ground_state": {"method": "r²SCAN", "program": "our DFT code", "energy_above_hull_meV_per_atom": 3, "magnetic_order": "none"}, "run_times": {"this_property": ["Our DFT code, r²SCAN single point with Bader charges (56 atoms, 60 k-points): 66 s on 16 vCPUs (AMD EPYC)."]}}